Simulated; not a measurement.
{"formula": "ScPd2Au", "space_group": "P4/mmm", "property": "orbital make-up of the electronic states", "method": {"name": "r²SCAN, with Löwdin's projections of the states", "program": "our DFT code", "known_error": "In our tests on 61 crystals, our DFT code and VASP agreed within 0.05 eV on a centre and 1 point on a share nine times in ten, but another choice of orbitals often changes a share by 10 to 60% of itself, and typically moves a centre by 0.1 eV, or by 0.3 for an early metal's d and 0.7 for a metal's p."}, "notes": ["Our DFT code projects the states on free atoms' orbitals, made orthogonal by Löwdin's method, and our own script averages over energy, so counts and shares are approximate.", "A shell's centre is the mean energy of the middle 80% of its filled states, over all its element's atoms, and its marks are the means around their 10% and 90% points. Its count includes its share of the bonds, so a formally empty shell has one too.", "Energies are from the Fermi level, and states are counted down to −12 eV, or −17 for Sc 3d. A shell may have gaps between its marks, so its centre is a mean and needn't be a level. Weight in a distant band can pull a mark far out, and the centre too.", "Densities of states are of both spins, and are converged to about 5%, except beside narrow peaks and in dips. Those at the Fermi level are averaged over about 0.1 eV, so beside a steep edge they take in its tail.", "The d shell of Sc is wide enough to take in part of the neighbours' states, so its weight in the filled states and at the Fermi level can be too high.", "These states are calculated without spin–orbit coupling, which would split Au 5d."], "caution": "Some of these results are doubtful; see the notes after them.", "values": {"filled_shells": {"Sc 3d": {"electrons_per_atom": 1.7, "centre_eV": -3.65, "lower_mark_eV": -6.4, "upper_mark_eV": -1.2}, "Pd 4d": {"electrons_per_atom": 9.3, "centre_eV": -3.72, "lower_mark_eV": -5.9, "upper_mark_eV": -2.2}, "Au 5d": {"electrons_per_atom": 9.6, "centre_eV": -5.62, "lower_mark_eV": -6.6, "upper_mark_eV": -3.2}}, "states_at_the_fermi_level_per_eV_per_atom": 0.19, "mean_states_per_eV_per_atom_in_ranges_from_the_fermi_level": {"−1.5 to 0 eV": 0.16, "−0.3 to 0 eV": 0.097, "0 to 0.3 eV": 0.29, "0 to 1.5 eV": 1.11}, "shares_at_the_fermi_level_percent": {"Pd 4d": 23, "Sc 3d": 14, "Au 5d": 6, "the rest": 57}, "states_at_the_fermi_level_per_eV_per_atom_of_its_element": {"Sc 3d": 0.11, "Pd 4d": 0.086, "Au 5d": 0.042}}, "structure": {"cell": {"a": 4.076, "c": 3.907}, "sites": [["Sc", "1a", 0, 0, 0], ["Pd", "2e", 0, 0.5, 0.5], ["Au", "1c", 0.5, 0.5, 0]], "relaxed_in": "r²SCAN", "starting_structure": "a calculated one from the Open Quantum Materials Database"}, "ground_state": {"method": "r²SCAN", "program": "our DFT code", "energy_above_hull_meV_per_atom": 0, "magnetic_order": "none"}, "notes_on_the_results": {"notes": ["Within 1.5 eV of the Fermi level the density of states, per eV and atom and averaged over about 0.1 eV, is highest (2.07) at +1.10 eV. It stays above half of that from +0.48 to +1.33 eV. Within 1.5 eV of the Fermi level it is lowest (0.058) at −0.35 eV.", "The rest of the states lies in shells that aren't named, such as most elements' outer s, or in no orbital, as between the atoms. At the Fermi level it is so large that the named shells are a poor description. Most metals' empty p shells aren't projected on, so their neighbours' counts and shares take in part of that weight."]}, "run_times": {"this_property": ["Our DFT code, r²SCAN single point with density of states (4 atoms, 9×9×9 k-mesh, 4,352-point k-mesh for the density of states): 22 s on 4 vCPUs (AMD EPYC)."]}}